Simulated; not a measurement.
{"formula": "CoRhGa2", "space_group": "P4/mmm", "property": "relaxed structure and formation energy", "method": {"name": "r²SCAN", "program": "dft", "known_error": "On magnetic metals in our tests, it missed measured formation enthalpies by 0.08 eV per atom and volumes by 2% on average. Its competing phases and elements may have used any of our builds. Put on one zero, their energies agreed within 0.13 meV per atom in nine of ten, but about one magnetic run in fifty ended in another state."}, "notes": ["A learned potential took the relaxation's first steps, and DFT finished it. No distortion of lower symmetry was looked for, except any that an order of spins or orbitals brings, so the crystal may be unstable against one.", "The hull is built from a list of measured and predicted phases of these elements, in the same method. Most of those were relaxed by a learned potential and then loosely by DFT, which in a few left the potential's cell as it was.", "In our tests the cohesive energies of 22 transition metals missed by 0.4 eV per atom on average, and a compound carries its elements' errors in proportion.", "The states at the Fermi level are averaged over about 0.1 eV.", "The formation energy is relative to ferromagnetic fcc Co (lower in r²SCAN than its usual form), fcc Rh and α-Ga.", "r²SCAN puts the magnetic metals Cr, Fe and Co too low in energy beside many of their compounds, so one that has been made can seem unstable, most of all where that element is among its competing phases. In our tests, the formation energies of CoSb, Co₂P, Zr₂Co, HfCo₂, FeGe, FeSi and Cr₃Si lay about 0.1 to 0.2 eV per atom above measured ones, but those of Pt's alloys with Cr or Fe (CrPt₃, FePt, FePt₃ and Fe₃Pt) lay about as far below.", "r²SCAN can give a metal moments that are too large, or that the real one lacks, and can choose the wrong order."], "values": {"formation_energy_eV_per_atom": -0.436, "energy_above_hull_meV_per_atom": 22, "cohesive_energy_eV_per_atom": 4.4, "band_gap_eV": 0.0, "states_at_fermi_level_per_eV_per_atom": 0.27, "unenhanced_sommerfeld_coefficient_mJ_per_K2_per_mol_of_atoms": 0.64, "density_g_per_cm3": 9.74, "volume_Å3_per_atom": 12.84, "magnetic_order": "antiferromagnetic", "kind_of_order_is_decided_in_this_method": true, "net_moment_μB_per_formula_unit": 0.0, "dimensions_of_bonding": 3, "is_polar": false, "nearest_neighbours_Å": {"Co–Ga": 2.56, "Rh–Ga": 2.56}, "neighbours": {"Co": "8 Ga at 2.56 Å, 2 Co at 2.91 Å and 4 Rh at 2.97 Å", "Rh": "8 Ga at 2.56 Å, 2 Rh at 2.91 Å and 4 Co at 2.97 Å", "Ga": "4 Co at 2.56 Å, 4 Rh at 2.56 Å and 6 Ga (2 at 2.91 and 4 at 2.97 Å)"}, "lowest_mixture_of_other_formulas": [{"formula": "CoGa", "space_group": "Pm-3m", "share_of_atoms": 0.5, "formation_energy_eV_per_atom": -0.189, "structure_is_from": "the Materials Project"}, {"formula": "RhGa", "space_group": "Pm-3m", "share_of_atoms": 0.5, "formation_energy_eV_per_atom": -0.727, "structure_is_from": "the Materials Project"}], "energy_above_that_mixture_meV_per_atom": 22}, "structure": {"cell": {"a": 4.198, "c": 2.914}, "sites": [["Co", "1a", 0, 0, 0], ["Rh", "1c", 0.5, 0.5, 0], ["Ga", "2e", 0, 0.5, 0.5]], "relaxed_in": "r²SCAN", "before_relaxation": {"source": "a calculated one from the Alexandria database", "space_group": "P4/mmm", "cell": {"a": 4.159, "c": 3.024}, "sites": [["Co", "1a", 0, 0, 0], ["Rh", "1c", 0.5, 0.5, 0], ["Ga", "2e", 0, 0.5, 0.5]]}}, "notes_on_the_results": {"notes": ["Another structure of this formula, one from Alexandria in space group P4/mmm too but with its atoms arranged differently, lies 15 meV per atom below the crystal. That structure has a formation energy of −0.451 eV per atom and 12.7 Å³ per atom, and is listed with 4 atoms in its primitive cell. On its own mesh of k-points, that structure's gap is zero in r²SCAN.", "Its electrons could fill whole bands, but these overlap the next by at least 1.33 eV."]}, "run_times": {"relaxation_and_ground_state": ["The learned potential PET-OMat, first guess at the structure, which DFT may not use (4 atoms): 13 s on 4 vCPUs (Intel Xeon).", "r²SCAN single point, 12 runs: from 6 s (4 atoms, 160 k-points, spin-polarised) to 36 s (8 atoms, 864 k-points, spin-polarised) on 4 vCPUs (Intel Xeon), summing to 3.2 min.", "r²SCAN single point, 3 runs (16 atoms, spin-polarised, light settings): from 13 s to 22 s (both of those: 256 k-points) on 16 vCPUs (Intel Xeon), summing to 48 s.", "r²SCAN relaxation (4 atoms, 700 k-points, spin-polarised, 7 steps): 23 s on 4 vCPUs (Intel Xeon).", "r²SCAN relaxation, 2 runs (spin-polarised): 15 s (4 atoms, 3,872 k-points, 4 steps) and 19 s (8 atoms, 8×8×8 k-mesh, 5 steps) on 16 vCPUs (Intel Xeon).", "r²SCAN single point with band energies (8 atoms, 864 k-points, bands at 216 k-points, spin-polarised): 31 s on 16 vCPUs (Intel Xeon).", "Together these used 45 vCPU-minutes."]}}